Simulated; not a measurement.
{"formula": "Ba2InBi3", "space_group": "Pnma", "property": "electric field gradients and quadrupole couplings", "method": {"name": "r²SCAN+rVV10", "program": "dft", "known_error": "In our tests on 74 crystals, 83 quadrupole couplings of various elements lay typically 10% from the measured ones, and within 25% four times in five, though small ones can be far off."}, "notes": ["The gradients are for atoms at rest. Vzz is the tensor's principal value of largest size. A coupling is the size of eQVzz/h, for the isotope's tabulated quadrupole moment Q (Stone, IAEA, INDC(NDS)-0833, 2021, and for Bi arXiv:2503.19488). A site's number counts its element's sites in the structure's order. The gradients are calculated with harder PAW data than usual, which can change the gradients at elements other than Bi by about a tenth.", "Spin–orbit coupling is left out, which can move the gradients at and beside In and Bi. In our tests it moved some heavy elements' by next to nothing, and Bi's in Bi₂Se₃ by over half."], "caution": "Some of these results are doubtful; see the notes after them.", "structure": {"cell": {"a": 7.936, "b": 5.083, "c": 21.924}, "sites": [["Ba", "4c", 0.1667, 0.25, 0.2132], ["Ba", "4c", 0.1814, 0.25, 0.4275], ["In", "4c", 0.4824, 0.25, 0.5621], ["Bi", "4c", 0.032, 0.25, 0.6534], ["Bi", "4c", 0.1562, 0.25, 0.815], ["Bi", "4c", 0.2221, 0.25, 0.0491]], "relaxed_in": "r²SCAN+rVV10", "starting_structure": "a calculated one from the Alexandria database"}, "values": {"sites": {"Ba1": {"Vzz_1e21_V_per_m2": -0.5, "asymmetry": 0.39, "isotope": "137Ba", "quadrupole_coupling_size_MHz": 2.84, "highest_NQR_line_MHz": 1.45}, "Ba2": {"Vzz_1e21_V_per_m2": 4.98, "asymmetry": 0.41, "isotope": "137Ba", "quadrupole_coupling_size_MHz": 28.4, "highest_NQR_line_MHz": 14.6}, "In": {"Vzz_1e21_V_per_m2": -4.75, "asymmetry": 0.79, "isotope": "115In", "quadrupole_coupling_size_MHz": 88.7, "highest_NQR_line_MHz": 14.0}, "Bi1": {"Vzz_1e21_V_per_m2": 101, "asymmetry": 0.36, "Vzz_axis": "at 18° to its shortest bond (to Bi)", "isotope": "209Bi", "quadrupole_coupling_size_MHz": 1029, "highest_NQR_line_MHz": 170}, "Bi2": {"Vzz_1e21_V_per_m2": -80.5, "asymmetry": 0.18, "Vzz_axis": "along b", "isotope": "209Bi", "quadrupole_coupling_size_MHz": 821, "highest_NQR_line_MHz": 137}, "Bi3": {"Vzz_1e21_V_per_m2": -45.9, "asymmetry": 0.44, "Vzz_axis": "at 68° to its shortest bond (to In)", "isotope": "209Bi", "quadrupole_coupling_size_MHz": 468, "highest_NQR_line_MHz": 76.8}}}, "ground_state": {"method": "r²SCAN+rVV10", "program": "dft", "energy_above_hull_meV_per_atom": 20, "magnetic_order": "none"}, "notes_on_the_results": {"notes": ["By Löwdin's projections, Bi1's p orbital along the axis of Vzz holds 0.86 electrons, and the two across it 1.31 each on average; Bi2's p orbital along the axis of Vzz holds 1.40 electrons, and the two across it 1.03 each on average; Bi3's p orbital along the axis of Vzz holds 1.30 electrons, and the two across it 1.08 each on average. These counts move charge from anions to cations, so they compare only between sites with like neighbours, and to about 0.03 electron. In our tests such counts followed large changes of a gradient, but not always those of about 10%.", "At Ba1, Ba2 and In, a coarser mesh of k-points may change the gradient by up to a quarter, or by 0.04 × 10²¹ V/m² where it is small."]}, "run_times": {"this_property": ["r²SCAN+rVV10 single point with electric field gradients, 2 runs (24 atoms, 800 eV cutoff): 91 s (120 k-points) and 4.3 min (216 k-points) on 16 vCPUs.", "r²SCAN+rVV10 single point (24 atoms, 120 k-points): 36 s on 16 vCPUs (AMD EPYC).", "Together these used 1.7 vCPU-hours."]}}